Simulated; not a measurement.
{"material": "amorphous In₁₂Te₇₁S₁₁Se₆", "nominal_atomic_percent": {"In": 12.0, "S": 11.0, "Se": 6.0, "Te": 71.0}, "how_its_cells_were_made": "A learned potential (a NEP) cooled 6 melts of about 100 atoms (starting temperature 1200 K) at 0.7 K/ps, under 0.3 GPa, and another, PET-MAD, annealed them. VASP, in r²SCAN+rVV10 without spin, then relaxed each glass's atoms and volume at 0 K. The melts were cooled under a load, which was chosen to bring six trial glasses near their measured densities. So fast a quench leaves more disorder than a real glass has, and the composition may really crystallise or unmix.", "caution": "Some of these results are doubtful; see the notes after them.", "cell": "Number 6 of 6. One cell's values scatter about the glass's.", "atoms_in_the_cell": {"In": 12, "S": 11, "Se": 6, "Te": 71}, "structure": {"method": "A learned potential's quench, last relaxed in r²SCAN+rVV10 by our DFT code.", "cubic_cell_side_angstrom": 15.0, "positions_angstrom": {"In": [[14.62, 11.39, 10.43], [2.74, 11.6, 12.61], [7.43, 11.38, 7.81], [8.77, 8.42, 8.96], [13.11, 14.56, 9.19], [12.48, 7.84, 9.46], [9.85, 4.74, 7.63], [12.85, 7.93, 14.08], [11.48, 10.88, 12.58], [11.66, 10.74, 1.23], [14.71, 11.01, 14.34], [11.24, 11.27, 8.69]], "S": [[10.65, 7.06, 7.8], [13.79, 9.63, 12.36], [2.12, 10.69, 14.86], [12.6, 12.37, 14.46], [10.54, 9.52, 10.52], [0.3, 13.32, 8.77], [0.55, 12.81, 12.47], [9.57, 10.16, 7.16], [12.29, 12.62, 10.67], [2.5, 6.04, 2.42], [13.79, 9.3, 1.11]], "Se": [[13.55, 9.96, 8.32], [12.51, 12.25, 3.36], [14.31, 6.01, 8.53], [10.5, 9.08, 14.31], [6.34, 9.49, 9.22], [1.66, 2.11, 4.79]], "Te": [[7.31, 7.66, 5.48], [0.86, 0.57, 6.71], [8.34, 5.94, 1.89], [14.42, 2.53, 1.35], [5.38, 12.4, 12.37], [11.91, 6.17, 11.74], [1.21, 7.3, 7.39], [9.97, 14.97, 1.02], [4.23, 9.64, 6.86], [6.16, 9.72, 14.33], [13.76, 14.85, 0.69], [4.53, 4.59, 5.97], [2.46, 8.19, 1.04], [5.01, 6.84, 4.1], [6.5, 11.13, 5.16], [9.07, 1.82, 4.55], [4.52, 14.6, 10.75], [5.65, 5.57, 8.43], [6.47, 0.41, 14.89], [5.41, 5.58, 14.61], [11.79, 13.62, 6.87], [9.05, 12.58, 12.98], [9.07, 11.83, 4.08], [12.41, 6.64, 2.34], [13.07, 2.63, 3.84], [8.55, 13.27, 9.52], [4.56, 2.68, 2.86], [14.81, 13.16, 2.6], [9.86, 0.2, 12.46], [2.12, 9.87, 10.41], [11.86, 2.8, 7.07], [8.54, 5.93, 14.13], [13.46, 4.75, 5.84], [2.49, 13.28, 5.46], [3.68, 1.3, 13.94], [6.69, 1.5, 10.5], [3.55, 6.49, 9.89], [0.31, 7.71, 4.8], [4.68, 14.03, 7.94], [2.59, 11.61, 8.07], [11.35, 7.96, 4.51], [9.58, 9.34, 2.88], [5.46, 3.45, 12.23], [4.9, 9.28, 1.84], [8.91, 12.35, 0.87], [2.98, 10.58, 4.39], [0.91, 0.23, 10.8], [1.71, 4.43, 5.97], [12.53, 1.12, 12.8], [6.81, 2.98, 1.31], [1.85, 2.16, 8.87], [9.07, 3.82, 10.15], [2.83, 4.19, 11.38], [10.8, 14.7, 3.64], [12.3, 2.14, 9.99], [0.29, 10.46, 4.93], [9.24, 14.93, 7.37], [14.84, 5.99, 14.54], [5.1, 13.83, 1.64], [6.5, 0.75, 4.56], [6.35, 1.38, 7.42], [11.57, 3.0, 0.0], [8.03, 4.9, 5.52], [1.0, 1.98, 13.09], [4.97, 7.74, 12.8], [7.78, 6.22, 10.73], [2.97, 4.2, 0.89], [2.61, 14.15, 0.45], [14.25, 4.7, 12.15], [8.92, 3.15, 13.79], [10.71, 4.39, 2.64]]}}, "density": {"method": "The volume that VASP's r²SCAN+rVV10 gave after the learned potential's quench.", "known_error": "It was about 4% under the measured density in 32 chalcogenide glasses and films.", "g_per_cm3": 5.54}, "thermal_conductivity": {"method": "Calculated by the harmonic theory of Allen and Feldman, in r²SCAN+rVV10 without spin, by our plane-wave PAW DFT code. That relaxed the cell's atoms again at its volume, to 0.003 eV/Å, and found its force constants by perturbation theory, at 300 eV and Γ. They were interpolated to 4×4×4 wavevectors, with the long-ranged forces of the Born charges. A mode's diffusivity sums its couplings to the others by the heat flux, and we gave that sum's delta function a Gaussian's standard deviation of 0.29 meV, which is four spacings of the lower half of the modes. The modes have Bose–Einstein statistics, and the structure is frozen at every temperature. Anharmonicity, the long free paths of sound waves, any electrons' heat and a film's interfaces are left out.", "known_error": "It usually reads low, and it failed its check on changes. For about 35 chalcogenide glasses and films at room temperature, it gave a median of about 0.75 of the measured value, and 0.6 to 1.15 for eight in ten. Most bulk selenides read about 0.7, as did Ge₂Sb₂Te₅, the best-measured film, while one laboratory's films and two Te-rich glasses mostly read high. It followed the changes among bulk Ge–Ga–Se glasses, but among like tellurides it did worse than assuming none. Other temperatures are unchecked, and many such glasses soften or crystallise below 600 K.", "at_300_k_w_per_m_k": 0.148, "along_x_y_and_z_at_300_k_w_per_m_k": [0.138, 0.15, 0.156], "by_temperature_w_per_m_k": {"100 K": 0.137, "150 K": 0.143, "200 K": 0.146, "250 K": 0.147, "300 K": 0.148, "400 K": 0.149, "500 K": 0.149, "600 K": 0.149}}, "dielectric_response": {"method": "Perturbation theory in r²SCAN+rVV10 by our DFT code, on one shifted k-point, with the ions' part from the harmonic modes at Γ. One soft mode can dominate that part in a cell.", "known_error": "These weren't checked against measurements, and defect levels in a quenched cell's gap can inflate them. In 99 chalcogenide cells the electronic constant was a median 6% above that of a method in VASP, and the static one 9%. In this cell, the program warned that the k-points may be too few for this response.", "electronic_dielectric_constant": 18.0, "static_dielectric_constant": 42.5, "mean_born_charges_e": {"In": 3.72, "S": -3.16, "Se": -2.46, "Te": 0.07}}, "notes_on_the_results": {"caution": ["Some or all of this glass's cells have partly unmixed, into domains about as wide as a cell. So the values can depend on the cell's size, and needn't be a uniform glass's. "]}, "run_times": ["r²SCAN+rVV10 relaxation, perturbation theory with a field and Allen–Feldman sums in our DFT code (100 atoms): 2,897 s on 16 vCPUs (AMD EPYC)."]}